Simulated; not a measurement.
{"formula": "Li2Mo3S4", "space_group": "P1", "property": "effective masses", "method": {"name": "r²SCAN without spin–orbit coupling or phonons, as the bare bands' conductivity masses, averaged over each edge's carriers at 300 K", "program": "The DFT code and BoltzTraP2 26.3.1", "known_error": "In our tests against HSE06 with spin–orbit coupling, r²SCAN's mean masses were 8% off for the electrons of 12 semiconductors and 13% off for the holes of nine, which were mostly too light."}, "notes": ["A carrier's mass is the harmonic mean over directions.", "The distance to the next band is the least at one k-point, among the states within 0.1 eV of the edge.", "Coordinates of k are in the reciprocal axes of the conventional cell.", "The remaining notes are on the crystal's structure and ground state.", "The gap in r²SCAN is typically 20 to 30% too narrow, by our tests."], "values": {"electron_mass_mₑ": 1.3, "electron_masses_by_direction_mₑ": {"at 20° from b": 1.1, "at 21° from a": 1.1, "at 22° from [111]": 1.8}, "electron_density_of_states_mass_mₑ": 3.2, "effective_density_of_conduction_states_at_300_K_per_cm3": 1.5e+20, "conduction_bottom_at": "near k = (−0.13, 0.47, 0.2)", "distance_to_the_next_conduction_band_eV": 0.16, "hole_mass_mₑ": 2.7, "hole_masses_by_direction_mₑ": {"at 3° from [111]": 1.8, "at 20° from [01−1]": 2.8, "at 9° from [1−10]": 4.3}, "hole_density_of_states_mass_mₑ": 4.8, "effective_density_of_valence_states_at_300_K_per_cm3": 2.7e+20, "valence_top_at": "near k = (0.31, 0.17, 0.1)", "distance_to_the_next_valence_band_eV": 0.02}, "structure": {"cell": {"a": 6.683, "b": 6.694, "c": 6.708, "alpha": 94.84, "beta": 95.37, "gamma": 94.25}, "sites": [["Li", "1a", 0, 0, 0], ["Li", "1a", 0.01, 0.4006, 0.3883], ["Li", "1a", 0.0663, 0.4918, 0.8783], ["Li", "1a", 0.5801, 0.4167, 0.0427], ["Mo", "1a", 0.2208, 0.9799, 0.4245], ["Mo", "1a", 0.3982, 0.6716, 0.5581], ["Mo", "1a", 0.4386, 0.0219, 0.7763], ["Mo", "1a", 0.5289, 0.8465, 0.2507], ["Mo", "1a", 0.5716, 0.1975, 0.4706], ["Mo", "1a", 0.7473, 0.8875, 0.6026], ["S", "1a", 0.1138, 0.8108, 0.7203], ["S", "1a", 0.1976, 0.652, 0.2221], ["S", "1a", 0.272, 0.3075, 0.6374], ["S", "1a", 0.3572, 0.1451, 0.1408], ["S", "1a", 0.6105, 0.7257, 0.8844], ["S", "1a", 0.696, 0.5617, 0.393], ["S", "1a", 0.7735, 0.2208, 0.8036], ["S", "1a", 0.8532, 0.0555, 0.3073]], "relaxed_in": "r²SCAN", "starting_structure": "a calculated one from the Alexandria database"}, "ground_state": {"method": "r²SCAN", "program": "dft", "energy_above_hull_meV_per_atom": 0, "magnetic_order": "none"}, "run_times": {"this_property": ["r²SCAN single point with band energies, 5 runs (18 atoms, 36 k-points): from 12 s (bands at 92 k-points) to 35 s (bands at 320 k-points) on 16 vCPUs (AMD EPYC), summing to 2.2 min.", "r²SCAN single point with band energies (18 atoms, 36 k-points, bands at 2 k-points): 13 s on 4 vCPUs (AMD EPYC).", "BoltzTraP2, band interpolation and Boltzmann transport (18 atoms, 8 bands, 628 irreducible k-points): 9 s on 4 vCPUs (Intel Xeon).", "Together these used 36 vCPU-minutes."]}}